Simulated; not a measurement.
{"formula": "Sc4FeRu3", "space_group": "I4/mmm", "property": "plasma frequency and Fermi velocity", "method": {"name": "r²SCAN", "program": "The DFT code and BoltzTraP2 26.3.1", "known_error": "In our tests on 28 metals, its plasma frequencies missed the measured ones by 13% in the median and were mostly too high, most of all in the magnets Fe and FeSn, at 1.7 and 2.6 times the measured."}, "notes": ["BoltzTraP2 interpolated the bands from 4606 irreducible k-points. The sums over the Fermi surface are at 300 K, without spin–orbit coupling. The plasma frequency is Drude's, unscreened. All electrons are taken to have one mean free path λ, which isn't calculated. Correlations that make electrons heavier are left out.", "These are the figures of the magnetic order that is given, and can change much with that order.", "The remaining notes are on the crystal's structure and ground state.", "r²SCAN puts the magnetic metals Cr, Fe and Co too low in energy beside many of their compounds, so one that has been made can seem unstable, most of all where that element is among its competing phases.", "r²SCAN can give a metal moments that are too large, or that the real one lacks, and can choose the wrong order."], "caution": "The crystal's structure or ground state is in some doubt; see the notes after the results.", "values": {"plasma_frequency_eV": 4.27, "rms_fermi_velocity_1e5_m_per_s": 4.85, "resistivity_times_mean_free_path_1e-16_ohm_m2": 14.1, "lowest_plasma_frequency_eV": 3.07, "highest_plasma_frequency_eV": 4.76, "resistivity_times_mean_free_path_along_best_axis_1e-16_ohm_m2": 11.5, "resistivity_times_mean_free_path_along_worst_axis_1e-16_ohm_m2": 25.3}, "structure": {"cell": {"a": 4.537, "c": 12.851}, "sites": [["Sc", "8g", 0, 0.5, 0.1284], ["Fe", "2a", 0, 0, 0], ["Ru", "2b", 0, 0, 0.5], ["Ru", "4e", 0, 0, 0.2473]], "relaxed_in": "r²SCAN", "starting_structure": "a calculated one from the Alexandria database"}, "ground_state": {"method": "r²SCAN", "program": "dft", "energy_above_hull_meV_per_atom": 61, "magnetic_order": "antiferromagnetic"}, "notes_on_the_results": {"notes": ["The plasma frequency is 4.76 eV in the ab plane and 3.07 along c, with a root mean square of 4.27. On their own k-mesh, these sums have 0.49 states per eV and atom at the Fermi level.", "The resistivity times λ is 11.5 × 10⁻¹⁶ Ω m² in the ab plane and 25.3 along c, with a harmonic mean of 14.1.", "The remaining notes are on the crystal's structure and ground state.", "In its magnetic order, a distortion strains the crystal by up to 0.8% and shifts atoms by up to 0.02 Å, which is averaged out in the structure that is given."]}, "run_times": {"this_property": ["r²SCAN single point with band energies, 23 runs (16 atoms, 392 k-points, spin-polarised): from 67 s (bands at 86 k-points) to 3.1 min (bands at 418 k-points) on 16 vCPUs, summing to 42 min.", "BoltzTraP2, band interpolation and Boltzmann transport, 4 runs (16 atoms, 16 bands): from 8 s (262 irreducible k-points) to 27 s (1,690 irreducible k-points) on 4 vCPUs (AMD EPYC), summing to 54 s.", "BoltzTraP2, band interpolation and Boltzmann transport (16 atoms, 16 bands, 4,606 irreducible k-points): 53 s on 32 vCPUs (AMD EPYC).", "Together these used 12 vCPU-hours."]}}